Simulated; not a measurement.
{"formula": "TaNiZn", "space_group": "Pmma", "property": "optical response and colour of a metal", "method": {"name": "r²SCAN", "program": "dft", "known_error": "In our tests on 21 metals, its reflectance near 633 nm missed the measured one by 4 percentage points in the median, but by 19 to 28 in copper, TiN and AuAl₂, and in an earlier test by 38 in VN."}, "notes": ["The spectrum is that of independent particles, without local fields or spin–orbit coupling. The free electrons' damping isn't calculated, but taken as 0.1 eV. The transitions between bands are smeared by 0.1 eV, and their lifetimes, which would smooth peaks and dips, are left out.", "A reflectance is a flat surface's at normal incidence, and the colour is that of its mirror reflection in daylight. They and ε are means over polarisations. The film is free-standing and has that mean ε, and the sunlight is AM1.5G. The sphere is far smaller than the wavelength, and a value for a range is a mean over photon energy.", "The lowest plasmon is taken as the first energy at which ε₁ rises through zero with an ε₂ under 2, or under 5 if that zero is sharp. The strongest peak of energy loss can lie far higher. Over 8 eV ε₁ often grazes zero, so the plasmon can be many eV wide, and another zero could have counted. Its energy hasn't been tested against measurement."], "structure": {"cell": {"a": 4.208, "b": 2.705, "c": 7.314}, "sites": [["Ta", "2e", 0.25, 0, 0.2158], ["Ni", "2f", 0.25, 0.5, 0.9095], ["Zn", "2f", 0.25, 0.5, 0.5801]], "relaxed_in": "r²SCAN", "starting_structure": "a calculated one from the Alexandria database"}, "values": {"unscreened_plasma_energy_of_free_electrons_eV": 4.32, "least_unscreened_plasma_energy_over_polarisations_eV": 2.23, "polarisation_of_plasmon_and_onset": "along b", "lowest_plasmon_eV": 16.99, "interband_onset_eV": null, "reflectance_percent": {"450 nm": 55, "550 nm": 55, "633 nm": 57, "650 nm": 57}, "permittivity_at_633_nm": {"ε1": 2.0, "ε2": 25}, "interband_ε2": {"0.5 eV": 46, "0.75 eV": 41, "1 eV": 41, "1.25 eV": 31, "1.5 eV": 29, "2 eV": 25, "3 eV": 21, "5 eV": 12}, "colour_CIELAB": {"L*": 79, "a*": 1, "b*": 0, "C*": 1}, "sunlight_absorbed_by_an_opaque_piece_percent": 41, "daylight_through_a_10_nm_film_percent": 19, "width_of_hyperbolic_range_eV": 0.0, "absorption_of_a_small_sphere_in_water_um2_per_um3": {"400 to 700 nm": 11, "700 to 1350 nm": 3.9}, "mean_interband_ε2_from_800_to_2500_nm": 37}, "ground_state": {"method": "r²SCAN", "program": "dft", "energy_above_hull_meV_per_atom": 70, "magnetic_order": "none"}, "notes_on_the_results": {"notes": ["The free electrons' plasma energy is 4.32 eV (3.6 along a, 6.2 along b and 2.2 along c). The plasmon is given for light polarised along b, where the crystal conducts best. That polarisation's ε₁ first rises through zero at 4.24 eV, but with an ε₂ of 11 that is too damped to count as a plasmon. The lowest zero that is sharp, or has little loss, is the plasmon at 16.99 eV.", "For light polarised along b, the ε₂ of the transitions between bands is already over 1 at 0.3 eV, the lowest energy that is looked at, so no onset is given. A clear window, in which it stays under 1 just above the plasmon, is looked for only where the plasmon lies under 5 eV.", "At 633 nm, by axis, ε is 5.7 + 24i along a, −8.4 + 28i along b and 8.5 + 24i along c. Depending on the polarisation, it reflects 53% along a, 65% along b and 52% along c, a contrast of 12 points by the unrounded values.", "The absorption of a small sphere of it in water has no strong, clear peak between 0.5 and 5 eV, but rises to 46 μm² per μm³ by 5 eV. The sphere's plasmon needs ε₁ near −3.5 and a small ε₂.", "From 0.3 eV, the lowest energy that is looked at, to 3.30 eV, ε₁ is negative for one polarisation and positive for another, and that is the widest of several such stretches. But to count as hyperbolic it has to be larger in size than ε₂ in both, and no such range is 0.05 eV wide. Within that stretch it comes nearest at 0.70 eV, where ε is 8.6 + 49i along a, −38 + 60i along b and 19 + 30i along c."]}, "run_times": {"this_property": ["r²SCAN single point with independent-particle optics (6 atoms, 640 k-points, 160-point k-mesh for the optics, 91 bands, k·p interpolation between the k-points): 71 s on 4 vCPUs (Intel Xeon)."]}}